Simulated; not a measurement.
{"conductor": "Ag (fcc)", "space_group": "Fm-3m (225)", "shape": "a free-standing wire along [100]", "atoms_in_the_bare_cut's_repeat": "Ag45", "nominal_diameter_nm_at_r²SCAN's_lattice": 1.55, "series": ["The wires of Ag (fcc) along [100]"], "about": "The ballistic conductance counts the channels that are open along the current, with the atoms at rest. It's the most that this perfect periodic structure could pass, with ideal contacts, and isn't a resistivity: a real line conducts far less once it's longer than a mean free path, and roughness can scatter its surface's states most.", "method": "Plane-wave PAW DFT in VASP, in r²SCAN, PBEsol and RPBE, at 450 eV, with the datasets Ag, about 11 Å of vacuum and no dipole correction. The structure is r²SCAN's, and in PBEsol and RPBE it's scaled evenly to that method's own bulk volume, without being relaxed again. The self-consistent run, which gives the work function, has a Gaussian smearing of 0.06 eV, and k-points that span 60 Å or more. In its fixed potential we took the bands and their slopes at 52 k-points in r²SCAN, on a mesh that is 4 times as fine near the Fermi level. Our own script then continued each level linearly across its cell of that mesh, found the chemical potential at 300 K, and averaged the number of open channels over the electrons' energies. The bulk's values are calculated likewise, along the same direction. The nominal diameter and cross-section are those of a cylinder that holds the conductor's atoms at the bulk's mean volume for an atom. The excess energy is at 0 K, over as much of the bulk crystal as its atoms make. 1 fΩ m² is 10⁻¹⁵ Ω m², and one quantum is 77.5 µS.", "structure_found_by": "Of the round cuts of about this diameter through the crystal, we took the one that breaks the fewest bonds for its girth, by a count of bonds and not by DFT. It keeps r²SCAN's bulk lattice along its axis, in the shortest repeat. PBEsol relaxed all its atoms, both as cut and from a shaken start with no symmetry. The shaken one ended no lower, to within 12 meV, so r²SCAN then relaxed the other. Longer repeats and other packings weren't searched, so it needn't be the lowest form, and a real wire might reconstruct or break up. r²SCAN's relaxation has 0.1 eV of smearing, and k-points that span 40 Å or more. With those it also tried a start with parallel moments and one with mixed signs. No moment of 0.1 μB stayed that lowers the cell by 3 meV, so the final runs start with no spin.", "tests": "Our sums gave free electrons' exact conductance within 1% in one, two and three dimensions, but they can miscount at a node or a small gap, usually upwards, unless the mesh there is very fine. Several metals' bulk conductances are within about 1% of those that a second code, our DFT code, gave by another method, and CoSi's and CuAl2's within 3%. A finer mesh moved most tested bulks' by at most about 1%. In six wires, of Cu, Ru, Mo, NiAl, CoSi and NbAs, a cutoff of 600 eV, 5 Å more vacuum or denser k-points in the self-consistent run moved r²SCAN's conductance by at most 1.3%, its excess energy by 0.2% and its work function by 0.09 eV (2%). Two other settings matter more. ", "lab_check": "The conductance hasn't been checked against measurements. The work functions missed our check, on 24 clean faces of ten elements, in films of 1.5 nm or more, against Derry, Kern and Worth's recommended values (as arXiv:1902.07811 quotes them). On average r²SCAN's were 0.28 eV (5.9%) off, PBEsol's 0.20 eV (4.2%) and RPBE's 0.41 eV (8.7%), mostly too low, where our mark was 5%. Their changes between faces were 38 to 43% off, against a mark of 35%, though about 89% had the right sign.", "results": {"r²SCAN": {"ballistic_conductance_along": {"[100]": {"in_quanta_of_2e2_over_h": 18.5, "per_area_of_the_cross_section_per_fOhm_m2": 0.754, "the_bulk's_per_fOhm_m2": 0.856, "over_the_bulk's": 0.881, "quanta_with_the_chemical_potential_shifted_by_eV": {"-0.2": 16.2, "-0.1": 17.1, "+0.1": 19.5, "+0.2": 16.4}, "conductivity_over_the_bulk's_if_all_states_had_one_lifetime": 0.712}}, "density_of_states_at_the_chemical_potential_per_eV_and_atom_of_the_conductor": 0.249, "the_bulk's_density_of_states": 0.258, "work_function_eV": 4.15, "excess_energy_eV_per_atom": 0.307, "excess_energy_per_nominal_surface_J_m2": 1.1}, "PBEsol": {"lengths_scaled_by": 0.9872, "ballistic_conductance_along": {"[100]": {"in_quanta_of_2e2_over_h": 18.2, "per_area_of_the_cross_section_per_fOhm_m2": 0.764, "the_bulk's_per_fOhm_m2": 0.87, "over_the_bulk's": 0.878, "quanta_with_the_chemical_potential_shifted_by_eV": {"-0.2": 16.5, "-0.1": 17.3, "+0.1": 19.6, "+0.2": 16.6}, "conductivity_over_the_bulk's_if_all_states_had_one_lifetime": 0.709}}, "density_of_states_at_the_chemical_potential_per_eV_and_atom_of_the_conductor": 0.252, "the_bulk's_density_of_states": 0.262, "work_function_eV": 4.31, "excess_energy_eV_per_atom": 0.329, "excess_energy_per_nominal_surface_J_m2": 1.21}, "RPBE": {"lengths_scaled_by": 1.0253, "ballistic_conductance_along": {"[100]": {"in_quanta_of_2e2_over_h": 18.5, "per_area_of_the_cross_section_per_fOhm_m2": 0.718, "the_bulk's_per_fOhm_m2": 0.822, "over_the_bulk's": 0.873, "quanta_with_the_chemical_potential_shifted_by_eV": {"-0.2": 15.8, "-0.1": 16.3, "+0.1": 19.6, "+0.2": 16.6}, "conductivity_over_the_bulk's_if_all_states_had_one_lifetime": 0.695}}, "density_of_states_at_the_chemical_potential_per_eV_and_atom_of_the_conductor": 0.279, "the_bulk's_density_of_states": 0.284, "work_function_eV": 4.0, "excess_energy_eV_per_atom": 0.198, "excess_energy_per_nominal_surface_J_m2": 0.68}}, "agreement_on_the_conductance_per_area": {"[100]": {"range_across_methods_as_percent_of_their_mean": 6, "it_is": "below the bulk's in every method"}}, "inside_the_wire": {"about": "In r²SCAN. The shares of the conductance along [100] weigh each state by its projections on the atoms' spheres, which favour d orbitals.", "a_bond_joins_atoms_of_the_ideal_cut_within_A": 3.48, "percent_of_the_bulk's_bonds_lost": 19, "mean_change_in_a_bond's_length_percent": -0.8, "widest_distance_across_between_nuclei_A": 14.5, "percent_of_atoms_that_lost_a_bond": 53, "percent_of_the_conductance_on_those": 51}, "structure_in_r²SCAN": {"repeat_A": [[4.105, 0.0, 0.0]], "currents'_directions": {"[100]": [1.0, 0.0, 0.0]}, "atoms_A": [["Ag", 0.0, 6.45, 11.172], ["Ag", 2.053, 7.891, 9.73], ["Ag", 2.053, 7.892, 12.613], ["Ag", 2.053, 5.008, 9.73], ["Ag", 2.053, 5.009, 12.613], ["Ag", 0.0, 9.328, 11.172], ["Ag", 0.0, 3.572, 11.172], ["Ag", 0.0, 6.45, 8.294], ["Ag", 0.0, 6.45, 14.05], ["Ag", 0.0, 9.347, 8.276], ["Ag", 0.0, 9.347, 14.068], ["Ag", 0.0, 3.553, 8.276], ["Ag", 0.0, 3.553, 14.067], ["Ag", 2.053, 10.76, 9.724], ["Ag", 2.053, 10.76, 12.619], ["Ag", 2.053, 2.14, 9.724], ["Ag", 2.053, 2.14, 12.619], ["Ag", 2.053, 7.898, 6.862], ["Ag", 2.053, 5.002, 6.862], ["Ag", 2.053, 7.898, 15.481], ["Ag", 2.053, 5.002, 15.481], ["Ag", 0.0, 12.273, 11.172], ["Ag", 0.0, 0.627, 11.172], ["Ag", 0.0, 6.45, 5.349], ["Ag", 0.0, 6.45, 16.995], ["Ag", 2.053, 10.794, 6.829], ["Ag", 2.053, 10.795, 15.515], ["Ag", 2.053, 2.105, 6.828], ["Ag", 2.053, 2.106, 15.515], ["Ag", 0.0, 12.187, 8.256], ["Ag", 0.0, 0.713, 14.088], ["Ag", 0.0, 9.368, 5.435], ["Ag", 0.0, 12.187, 14.088], ["Ag", 0.0, 0.713, 8.256], ["Ag", 0.0, 3.532, 16.908], ["Ag", 0.0, 3.532, 5.436], ["Ag", 0.0, 9.368, 16.908], ["Ag", 2.053, 13.531, 9.715], ["Ag", 2.053, -0.631, 12.628], ["Ag", 2.053, 13.531, 12.628], ["Ag", 2.053, -0.631, 9.715], ["Ag", 2.053, 7.908, 4.091], ["Ag", 2.053, 4.992, 4.092], ["Ag", 2.053, 7.908, 18.252], ["Ag", 2.053, 4.992, 18.252]]}, "run_times": ["r²SCAN relaxation of a bulk crystal, in VASP (1 atoms): 16 s on 16 vCPUs (Intel Xeon).", "r²SCAN bands of a bulk crystal, in VASP (1 atoms): 154 s on 16 vCPUs (AMD EPYC).", "PBEsol relaxation of a bulk crystal, in VASP, 2 runs (1 atoms): 5 to 8 s each on 16 vCPUs (Intel Xeon).", "PBEsol bands of a bulk crystal, in VASP (1 atoms): 69 s on 16 vCPUs (AMD EPYC).", "RPBE relaxation of a bulk crystal, in VASP, 2 runs (1 atoms): 6 to 12 s each on 16 vCPUs (Intel Xeon).", "RPBE bands of a bulk crystal, in VASP (1 atoms): 113 s on 16 vCPUs (Intel Xeon).", "PBEsol relaxation of a wire, in VASP, 2 runs (45 atoms): 2,497 to 2,780 s each on 32 vCPUs (Intel Xeon).", "r²SCAN relaxation of a wire, in VASP (45 atoms): 4,184 s on 32 vCPUs (Intel Xeon).", "r²SCAN single point of a wire, in VASP, 2 runs (45 atoms): 2,440 to 3,387 s each on 32 vCPUs (AMD EPYC).", "r²SCAN bands of a wire, in VASP (45 atoms): 5,132 s on 32 vCPUs (AMD EPYC).", "r²SCAN single point of a bulk crystal, in VASP (1 atoms): 40 s on 16 vCPUs (AMD EPYC).", "PBEsol bands of a wire, in VASP (45 atoms): 2,907 s on 32 vCPUs (Intel Xeon).", "PBEsol single point of a bulk crystal, in VASP (1 atoms): 21 s on 16 vCPUs (AMD EPYC).", "RPBE bands of a wire, in VASP (45 atoms): 4,610 s on 32 vCPUs (AMD EPYC).", "RPBE single point of a bulk crystal, in VASP (1 atoms): 35 s on 16 vCPUs (AMD EPYC)."]}